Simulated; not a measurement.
{"formula": "SrCaMg", "space_group": "Pnma", "property": "electric field gradients and quadrupole couplings", "method": {"name": "r²SCAN", "program": "dft", "known_error": "In our tests on 74 crystals, 83 quadrupole couplings of various elements lay typically 10% from the measured ones, and within 25% four times in five, though small ones can be far off."}, "notes": ["The gradients are for atoms at rest. Vzz is the tensor's principal value of largest size. A coupling is the size of eQVzz/h, for the isotope's tabulated quadrupole moment Q (Stone, IAEA, INDC(NDS)-0833, 2021)."], "caution": "Some of these results are doubtful; see the notes after them.", "values": {"sites": {"Sr": {"Vzz_1e21_V_per_m2": 1.23, "asymmetry": 0.35, "isotope": "87Sr", "quadrupole_coupling_size_MHz": 9.06, "highest_NQR_line_MHz": 1.49}, "Ca": {"Vzz_1e21_V_per_m2": -0.04}, "Mg": {"Vzz_1e21_V_per_m2": -0.11, "asymmetry": 0.98, "isotope": "25Mg", "quadrupole_coupling_size_MHz": 0.538, "highest_NQR_line_MHz": 0.143}}}, "structure": {"cell": {"a": 8.228, "b": 4.058, "c": 14.152}, "sites": [["Sr", "4c", 0.1356, 0.25, 0.1013], ["Ca", "4c", 0.1177, 0.25, 0.3897], ["Mg", "4c", 0.1242, 0.25, 0.7571]], "relaxed_in": "r²SCAN", "starting_structure": "a calculated one from the Alexandria database"}, "ground_state": {"method": "r²SCAN", "program": "dft", "energy_above_hull_meV_per_atom": 52, "magnetic_order": "none"}, "notes_on_the_results": {"notes": ["At Mg, a coarser mesh of k-points changes the gradient by 14%.", "At Sr and Ca, a coarser mesh of k-points may change the gradient by up to a quarter, or by 0.04 × 10²¹ V/m² where it is small.", "At Ca the asymmetry comes out as 0.07, and 43Ca's coupling and highest NQR line as 0.038 and 0.008 MHz. Only Vzz is given as a value, and it shows only that the gradient is near zero, since in a metal so small a one may be mostly the k-mesh's noise.", "Where the asymmetry is near 1, Vzz's sign and axis say little.", "The remaining notes are on the crystal's structure and ground state.", "Another structure of this formula, one from Alexandria in space group I4mm, lies 11 meV per atom below the crystal."]}, "run_times": {"this_property": ["r²SCAN single point with electric field gradients, 2 runs (12 atoms): 10 s (210 k-points) and 21 s (384 k-points) on 16 vCPUs (Intel Xeon)."]}}